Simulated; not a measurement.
{"formula": "Dy2Al3Si2", "space_group": "C2/m", "property": "surface energy and work function", "of": {"face": "(0 0 1)", "termination": "half a plane of Al, with Al at 0.85 Å and Dy at 2.08 Å beneath it as cut"}, "method": {"name": "r²SCAN on a slab", "program": "our DFT code", "known_error": "In our r²SCAN tests, work functions were 0.2 eV too low on average and up to 0.7 (37 faces of 16 crystals), and five elements' mean surface energies within 21% of measurement; compounds' are untested."}, "notes": ["The surface stress is rough: in our test on one face of a metal, it went from 0.8 to 1.9 N/m with the mesh and the thickness.", "The cut leaves half of one plane on each side, and a face that ends in a whole plane can have very different values.", "The cut breaks 24.5 Al–Al (2.76 to 3.06 Å), 19.6 Dy–Al (3.01 to 3.22 Å) and 4.9 Al–Si (2.70 Å) bonds per nm², for the two new faces together.", "The slab is bare and stoichiometric. A learned potential (PET-OMat) chose its cut and starting positions, from which r²SCAN relaxed it. A reconstruction may have been missed, and no other thickness was tried.", "The remaining notes are on the crystal's structure and ground state.", "Dy is calculated as trivalent, with its 4f electrons held in the core, so their moment and levels are left out. Its PAW file is pslibrary's, regenerated with an added f projector that was set by agreement with VASP."], "structure": {"cell": {"a": 10.131, "b": 4.033, "c": 6.587, "beta": 100.97}, "sites": [["Dy", "4i", 0.3801, 0, 0.6777], ["Al", "2a", 0, 0, 0], ["Al", "4i", 0.3064, 0, 0.132], ["Si", "4i", 0.0924, 0, 0.6408]], "relaxed_in": "r²SCAN", "starting_structure": "a measured one from the Crystallography Open Database", "slab": {"atoms": 28, "thickness_A": 12.9, "surface_cell": {"a": 5.45, "b": 7.89, "gamma": 108.2}}}, "values": {"surface_energy_J_per_m2": 1.2, "work_function_eV": 4.43, "tensile_surface_stress_averaged_over_directions_N_per_m": 0.3, "outer_atoms_move_out_from_slab_middle_A": {"Al": -0.06}}, "ground_state": {"method": "r²SCAN", "program": "our DFT code", "energy_above_hull_meV_per_atom": 0, "magnetic_order_without_4f_moments": "none"}, "notes_on_the_results": {"notes": ["Another cut of this face gives 1.29 J/m²."]}, "run_times": {"this_property": ["The learned potential PET-OMat, first guess at the structure, which DFT may not use (7 atoms): 9 s on 4 vCPUs (Intel Xeon).", "The learned potential PET-OMat, screening and relaxations of candidate slabs, 3 runs (at most 112 atoms): from 32 s (1 face) to 3.5 min (15 faces) on 16 vCPUs (AMD EPYC), summing to 4.5 min.", "Our DFT code, r²SCAN relaxation in a fixed cell, 4 runs (cell with vacuum): from 13 s (14 atoms, 81 k-points, 5 steps) to 52 s (42 atoms, 24 k-points, 5 steps) on 16 vCPUs (AMD EPYC), summing to 2.5 min.", "Our DFT code, r²SCAN single point, 8 runs: from 12 s (14 atoms, 196 k-points, cell with vacuum) to 52 s (42 atoms, 54 k-points, cell with vacuum) on 16 vCPUs (AMD EPYC), summing to 4.0 min.", "Together these used 2.9 vCPU-hours.", "These runs were for 4 cuts of its faces together."]}}